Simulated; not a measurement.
{"formula": "Pb2U3Se8", "space_group": "C2/m", "property": "relaxed structure and formation energy", "method": {"name": "r²SCAN+rVV10", "program": "dft", "known_error": "On compounds of Pa to Cm in our tests, with or without rVV10, it missed over 50 measured formation enthalpies by 0.07 to 0.08 eV per atom and 147 volumes by 2.2% on average. Its competing phases and elements may have used any of our builds. Put on one zero, their energies agreed within 0.13 meV per atom in nine of ten, but about one magnetic run in fifty ended in another state."}, "notes": ["A learned potential took the relaxation's first steps, and DFT finished it. No distortion of lower symmetry was looked for, except any that an order of spins or orbitals brings, so the crystal may be unstable against one.", "The values with spin–orbit coupling rest on a further run, with no atom moved and the spins started along c. All the others leave it out. With Pa to Cm we haven't tested the coupling's effect on the formation energy against measurement, and it can differ much between functionals and between programs.", "The hull is built from a list of measured and predicted phases of these elements, in the same method. Most of those were relaxed by a learned potential and then loosely by DFT, which in a few left the potential's cell as it was.", "In our tests the cohesive energies of Th to Cm missed by up to 1 eV per atom.", "Without spin–orbit coupling, which lowers free atoms of Tl, Pb, Bi and Po, the cohesive energy is too high.", "The states at the Fermi level are averaged over about 0.1 eV.", "A label such as U1 counts that element's sites, in the structure's order.", "The formation energy is relative to fcc Pb, α-U and trigonal Se.", "Our list of phases has no other structure of this formula, so none was compared.", "A partly filled 5f shell has several states in r²SCAN, and a calculation can end in one that is up to 0.1 eV per atom above the lowest, with another gap and another ranking of the magnetic orders.", "The moments on uranium are the spins alone, without the orbital moment, which opposes the spin and is usually as large or larger. The real moments on uranium, and their order, may be quite different, or they may vanish.", "Uranium has no stable isotope, so this crystal is radioactive.", "r²SCAN puts the filled 5f levels of uranium too high and the empty ones too low, which can close a gap, and then makes its magnetic order unreliable.", "r²SCAN+rVV10 can give a metal moments that are too large, or that the real one lacks, and can choose the wrong order."], "caution": "Some of these results are doubtful; see the notes after them.", "values": {"formation_energy_eV_per_atom": -1.173, "energy_above_hull_meV_per_atom": 88, "cohesive_energy_eV_per_atom": 4.7, "band_gap_eV": 0.0, "states_at_fermi_level_per_eV_per_atom": 0.39, "unenhanced_sommerfeld_coefficient_mJ_per_K2_per_mol_of_atoms": 0.91, "density_g_per_cm3": 7.03, "volume_Å3_per_atom": 31.99, "magnetic_order": "ferromagnetic", "kind_of_order_is_decided_in_this_method": false, "net_moment_μB_per_formula_unit": 6.0, "formation_energy_with_spin_orbit_eV_per_atom": -1.142, "band_gap_with_spin_orbit_eV": 0.0, "states_at_fermi_level_with_spin_orbit_per_eV_per_atom": 0.42, "dimensions_of_bonding": 3, "is_polar": false, "nearest_neighbours_Å": {"U–Se": 2.76, "Pb–Se": 3.03}, "neighbours": {"Pb": "6 Se at 3.03 to 3.14 Å [PbSe₆ trigonal prism]", "U1": "6 Se (4 at 2.83 and 2 at 2.86 Å) [USe₆ octahedron, angles 86 to 94°]", "U2": "6 Se (2 at 2.76, 2 at 2.83 and 2 at 2.89 Å) [USe₆ octahedron, angles 84 to 95°]", "Se1": "3 U (1 at 2.86 and 2 at 2.89 Å) and 1 Pb at 3.14 Å", "Se2": "2 U at 2.76 Å (93° apart) and 1 Pb at 3.08 Å", "Se3": "2 U at 2.83 Å and 2 Pb at 3.03 and 3.11 Å"}, "lowest_mixture_of_other_formulas": [{"formula": "PbU2Se5", "space_group": "P2_1/c", "share_of_atoms": 0.923, "formation_energy_eV_per_atom": -1.31, "structure_is_from": "the Materials Project"}, {"formula": "PbSe", "space_group": "Fm-3m", "share_of_atoms": 0.077, "formation_energy_eV_per_atom": -0.669, "structure_is_from": "the Materials Project"}], "energy_above_that_mixture_meV_per_atom": 88}, "structure": {"cell": {"a": 14.704, "b": 8.303, "c": 7.192, "beta": 108.67}, "sites": [["Pb", "4i", 0.2577, 0, 0.8345], ["U", "2a", 0, 0, 0], ["U", "4h", 0, 0.2586, 0.5], ["Se", "4i", 0.1098, 0, 0.4086], ["Se", "4i", 0.3858, 0, 0.5685], ["Se", "8j", 0.1141, 0.237, 0.8991]], "relaxed_in": "r²SCAN+rVV10", "before_relaxation": {"source": "a calculated one from the Alexandria database", "space_group": "C2/m", "cell": {"a": 14.875, "b": 8.318, "c": 7.172, "beta": 108.02}, "sites": [["Pb", "4i", 0.2546, 0, 0.8309], ["U", "2a", 0, 0, 0], ["U", "4h", 0, 0.2565, 0.5], ["Se", "4i", 0.1087, 0, 0.4043], ["Se", "4i", 0.3874, 0, 0.5667], ["Se", "8j", 0.1129, 0.2371, 0.8998]]}}, "notes_on_the_results": {"notes": ["Through its 6 Se, Pb shares edges with 2 Pb and 3 U, and corners with 7 U. Through its 6 Se, U1 shares edges with 2 Pb and 4 U, and corners with 6 Pb. Through its 6 Se, U2 shares edges with 2 Pb and 4 U, and corners with 4 Pb.", "The magnetic order is undecided, since the lowest states are too close to rank with confidence."]}, "run_times": {"relaxation_and_ground_state": ["The learned potential PET-OMat, first guess at the structure, which DFT may not use (13 atoms): 15 s on 4 vCPUs (Intel Xeon).", "r²SCAN+rVV10 single point (13 atoms, 30 k-points, spin-polarised): 14 min on 4 vCPUs (Intel Xeon).", "r²SCAN+rVV10 relaxation, 3 runs (spin-polarised): from 14 min (26 atoms, 24 k-points, 6 steps) to 33 min (52 atoms, 12 k-points, 6 steps) on 16 vCPUs (Intel Xeon), summing to 65 min.", "r²SCAN+rVV10 single point, 25 runs: from 21 s (13 atoms, 120 k-points, light settings) to 6.3 min (26 atoms, 144 k-points, spin-polarised) on 16 vCPUs, summing to 37 min.", "r²SCAN+rVV10 single point with band energies, 3 runs (13 atoms, 288 k-points, spin-polarised): from 2.3 min (bands at 29 k-points) to 3.0 min (bands at 150 k-points) on 16 vCPUs (Intel Xeon), summing to 7.9 min.", "r²SCAN+rVV10 single point with density of states (13 atoms, 48 k-points, 384-point k-mesh for the density of states, spin-polarised): 58 s on 16 vCPUs (Intel Xeon).", "r²SCAN+rVV10+SOC single point with density of states (13 atoms, 48 k-points, 384-point k-mesh for the density of states): 2.1 min on 16 vCPUs (Intel Xeon).", "Together these used 31 vCPU-hours."]}}